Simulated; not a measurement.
{"formula": "ScMg3Zr2", "space_group": "C2/m", "property": "electric field gradients and quadrupole couplings", "method": {"name": "r²SCAN", "program": "dft", "known_error": "In our tests on 74 crystals, 83 quadrupole couplings of various elements lay typically 10% from the measured ones, and within 25% four times in five, though small ones can be far off."}, "notes": ["The gradients are for atoms at rest. Vzz is the tensor's principal value of largest size. A coupling is the size of eQVzz/h, for the isotope's tabulated quadrupole moment Q (Stone, IAEA, INDC(NDS)-0833, 2021). A site's number counts its element's sites in the structure's order."], "caution": "Some of these results are doubtful; see the notes after them.", "structure": {"cell": {"a": 19.987, "b": 3.165, "c": 10.136, "beta": 120.62}, "sites": [["Sc", "4i", 0.1175, 0, 0.4945], ["Mg", "4i", 0.1111, 0, 0.9847], ["Mg", "4i", 0.4462, 0, 0.3199], ["Mg", "4i", 0.4465, 0, 0.822], ["Zr", "4i", 0.2212, 0, 0.3477], ["Zr", "4i", 0.2265, 0, 0.8524]], "relaxed_in": "r²SCAN", "starting_structure": "a calculated one from the Alexandria database"}, "values": {"sites": {"Sc": {"Vzz_1e21_V_per_m2": -1.99, "asymmetry": 0.07, "Vzz_axis": "at 57° to its shortest bond (to Zr)", "isotope": "45Sc", "quadrupole_coupling_size_MHz": 10.6, "highest_NQR_line_MHz": 2.26}, "Mg1": {"Vzz_1e21_V_per_m2": -1.02, "asymmetry": 0.24, "isotope": "25Mg", "quadrupole_coupling_size_MHz": 4.89, "highest_NQR_line_MHz": 1.45}, "Mg2": {"Vzz_1e21_V_per_m2": -1.05, "asymmetry": 0.26, "isotope": "25Mg", "quadrupole_coupling_size_MHz": 5.05, "highest_NQR_line_MHz": 1.49}, "Mg3": {"Vzz_1e21_V_per_m2": -0.65, "asymmetry": 0.58, "isotope": "25Mg", "quadrupole_coupling_size_MHz": 3.11, "highest_NQR_line_MHz": 0.883}, "Zr1": {"Vzz_1e21_V_per_m2": 3.26, "asymmetry": 0.85, "isotope": "91Zr", "quadrupole_coupling_size_MHz": 13.9, "highest_NQR_line_MHz": 3.76}, "Zr2": {"Vzz_1e21_V_per_m2": 3.93, "asymmetry": 0.87, "isotope": "91Zr", "quadrupole_coupling_size_MHz": 16.7, "highest_NQR_line_MHz": 4.51}}}, "ground_state": {"method": "r²SCAN", "program": "dft", "energy_above_hull_meV_per_atom": 59, "magnetic_order": "none"}, "notes_on_the_results": {"notes": ["At Mg1, Mg2, Mg3, Zr1 and Zr2, a coarser mesh of k-points may change the gradient by up to a quarter, or by 0.04 × 10²¹ V/m² where it is small.", "Where the asymmetry is near 1, Vzz's sign and axis say little."]}, "run_times": {"this_property": ["r²SCAN single point with electric field gradients, 2 runs (12 atoms): 14 s (400 k-points) and 20 s (768 k-points) on 16 vCPUs (AMD EPYC)."]}}